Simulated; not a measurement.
{"formula": "LaY4Al5", "space_group": "P4/mmm", "property": "Bader charges", "method": {"name": "r²SCAN, with Bader's analysis of the density", "program": "our DFT code", "known_error": "In our tests on over 100 crystals, our DFT code's and VASP's mean charges of an element differed by 0.01 e in the median, and by about 0.3 e at most, in perchlorates, where our DFT code's match a calculation with all the electrons."}, "notes": ["Sites are numbered by element in the order of the structure's list, and are given only where an element's atoms differ by 0.05 e or more.", "A Bader charge is not an oxidation state: in a salt it's usually smaller, and in an alloy it also counts how the atoms share the space.", "Our own script averages the atoms' charges, and gives any maximum of the density on a bond between two like atoms of a non-metal or metalloid to those atoms.", "Electrons between the atoms, as in an electride, count as an atom's unless the density has a maximum there."], "values": {"mean_charges_e": {"La": 1.05, "Y": 1.35, "Al": -1.29}, "charges_of_unlike_sites_e": {"Al1": -1.35, "Al2": -1.23, "Al3": -1.33}, "mean_basin_volumes_Å3": {"La": 25.1, "Y": 17.7, "Al": 29.2}}, "structure": {"cell": {"a": 3.651, "c": 18.152}, "sites": [["La", "1a", 0, 0, 0], ["Y", "2g", 0, 0, 0.2078], ["Y", "2g", 0, 0, 0.4027], ["Al", "1d", 0.5, 0.5, 0.5], ["Al", "2h", 0.5, 0.5, 0.1133], ["Al", "2h", 0.5, 0.5, 0.3051]], "relaxed_in": "r²SCAN", "starting_structure": "a calculated one from the Alexandria database"}, "ground_state": {"method": "r²SCAN", "program": "our DFT code", "energy_above_hull_meV_per_atom": 49, "magnetic_order": "none"}, "run_times": {"this_property": ["Our DFT code, r²SCAN single point with Bader charges (10 atoms, 392 k-points): 24 s on 4 vCPUs (AMD EPYC)."]}}